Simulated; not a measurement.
{"series": "On bare MgO(100), one Mg atom takes one OCH₃ after another", "what_changes": "their number", "about": "These values are gathered from the members' own records, and the series may have further members that aren't given here. A pair of members is compared in the methods that have both. The methods disagree on it if two put it in opposite orders, each by more than any stated margin, and it's otherwise too close to tell if one is within that margin. Signs are counted likewise. A percentage is null where the mean size is within the margin. Agreement between methods doesn't show that they're right.", "quantities": [{"quantity": "the energy to take up the last ligand from its acid, in eV", "methods_and_checks": ["A model of a step in thermal atomic layer etching. Materials and reagents are varied systematically, so this pair needn't be a known or workable etch. Each value is the energy of its equation's right side less the left, so a large positive one is a very unfavourable step. What isn't in square brackets is a gas. Each gas is the one written molecule, though some would condense or form dimers, as those of Al and Ga do strongly. Plane-wave PAW DFT, with no zero-point terms. Learned potentials proposed the structures, r²SCAN+rVV10 converged them, and any other method is a single point on those. RPBE has no dispersion term, so can put a state that dispersion binds, as it does a large adsorbed molecule, far too high. This sort missed our check against whether acetylacetone etches oxide powders continuously, a little or not at all, which tests only an order. Over 9 cases, the energy of an atom's whole removal from one flat face in r²SCAN+rVV10 put 7 of 20 like pairs (35%) in the measured order, where the mark was 75% and chance gives 50%. So these energies alone don't tell which oxides an acid etches. No other acid was tested. Split afterwards, 4 of 6 pairs of one valence were right, but only 3 of the other 14. The likely reason is that these energies lack the entropy of the gas that is used up, and so favour a metal that takes more ligands. With two or more ligands on the atom, one search alone can miss a far lower form. "], "members": [{"member": "1", "note": "[surface] + CH₃OH → [Mg with 1 OCH₃, 1 H]. By a learned potential, the surface with 1 OCH₃ on its Mg atom and 1 H on its O atoms is metastable by about 1.1 eV.", "r²SCAN+rVV10": 0.44, "HSE06-D3(BJ)": 0.44, "rev-vdW-DF2": 0.5, "RPBE": 0.85, "ωB97M-V": 0.48}, {"member": "2", "note": "[Mg with 1 OCH₃, 1 H] + CH₃OH → [Mg with 2 OCH₃, 2 H]. By a learned potential, the surface with 1 OCH₃ on its Mg atom and 1 H on its O atoms is metastable by about 1.1 eV.", "r²SCAN+rVV10": -1.55, "HSE06-D3(BJ)": -1.61, "rev-vdW-DF2": -1.36, "RPBE": -0.74, "ωB97M-V": -1.43}], "agreement": {"margin": 0.03, "all methods but RPBE": {"on_each_member's_sign": {"agree": 2, "disagree": 0}, "on_each_pair's_order": {"agree": 1, "disagree": 0}}, "all methods": {"on_each_member's_sign": {"agree": 2, "disagree": 0}, "on_each_pair's_order": {"agree": 1, "disagree": 0}}, "HSE06-D3(BJ) against r²SCAN+rVV10": {"on_each_member's_sign": {"agree": 2, "disagree": 0}, "on_each_pair's_order": {"agree": 1, "disagree": 0}, "mean_difference": -0.03, "mean_absolute_difference_as_percent_of_the_mean_size": 3.0, "mean_absolute_difference_in_changes_between_members_as_percent_of_their_mean_size": 3.0}, "rev-vdW-DF2 against r²SCAN+rVV10": {"on_each_member's_sign": {"agree": 2, "disagree": 0}, "on_each_pair's_order": {"agree": 1, "disagree": 0}, "mean_difference": 0.125, "mean_absolute_difference_as_percent_of_the_mean_size": 12.6, "mean_absolute_difference_in_changes_between_members_as_percent_of_their_mean_size": 6.5}, "ωB97M-V against r²SCAN+rVV10": {"on_each_member's_sign": {"agree": 2, "disagree": 0}, "on_each_pair's_order": {"agree": 1, "disagree": 0}, "mean_difference": 0.08, "mean_absolute_difference_as_percent_of_the_mean_size": 8.0, "mean_absolute_difference_in_changes_between_members_as_percent_of_their_mean_size": 4.0}, "RPBE against r²SCAN+rVV10": {"on_each_member's_sign": {"agree": 2, "disagree": 0}, "on_each_pair's_order": {"agree": 1, "disagree": 0}, "mean_difference": 0.61, "mean_absolute_difference_as_percent_of_the_mean_size": 61.3, "mean_absolute_difference_in_changes_between_members_as_percent_of_their_mean_size": 20.1}}}]}